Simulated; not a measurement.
{"formula": "Ti3O(PO4)3", "space_group": "P2_1/m", "property": "relaxed structure and formation energy", "method": {"name": "r²SCAN+U (U = 1.4 eV on Ti)", "program": "dft", "known_error": "On oxides and halides with a U in our tests, it missed measured formation enthalpies by 0.03 eV per atom and volumes by 1% on average. Its competing phases and elements may have used any of our builds. Put on one zero, their energies agreed within 0.13 meV per atom in nine of ten, but about one magnetic run in fifty ended in another state."}, "notes": ["A learned potential took the relaxation's first steps, and DFT finished it. No distortion of lower symmetry was looked for, except any that an order of spins or orbitals brings, so the crystal may be unstable against one.", "The hull is built from a list of measured and predicted phases of these elements, in the same method. Most of those were relaxed by a learned potential and then loosely by DFT, which in a few left the potential's cell as it was.", "The energies of the metals with a U, and of O₂, F₂ and Cl₂, each have a shift that is fitted to measured formation enthalpies.", "A label such as Ti1 counts that element's sites, in the structure's order.", "The formation energy is relative to Ti's fitted energy, black P (measured enthalpies usually start from red P or else from white P, which lies higher) and O₂'s fitted energy.", "Our list of phases has no other structure of this formula, so none was compared.", "The relaxed crystal is itself among the listed phases, one from the Materials Project.", "In our tests on six oxides and oxyhalides of Ti or V with one d electron, the gap in r²SCAN with a U was 0.1 to 0.7 eV too narrow in three, but about 0.8 too wide in the three whose measured gaps are only 0.1 to 0.2 eV.", "r²SCAN+U can choose the wrong magnetic order, or give one to a crystal that really has none.", "A U can give moments to a compound with one d electron that really has none, as it does the metal SrVO₃, and VO₂, whose ions really pair."], "caution": "Some of these results are doubtful; see the notes after them.", "values": {"formation_energy_eV_per_atom": -2.856, "energy_above_hull_meV_per_atom": 33, "band_gap_eV": 1.07, "gap_is_direct": false, "least_direct_gap_eV": 1.08, "density_g_per_cm3": 2.97, "volume_Å3_per_atom": 13.06, "magnetic_order": "antiferromagnetic", "kind_of_order_is_decided_in_this_method": true, "net_moment_μB_per_formula_unit": 0.0, "dimensions_of_bonding": 3, "is_polar": false, "nearest_neighbours_Å": {"P–O": 1.51, "Ti–O": 1.77}, "neighbours": {"Ti1": "6 O (2 at 1.97, 2 at 2.09 and 2 at 2.14 Å) [TiO₆ octahedron, angles 81 to 99°]", "Ti2": "5 O at 1.82 to 1.93 Å [TiO₅ square pyramid]", "Ti3": "6 O (5 at 1.77 to 1.97 and 1 at 2.41 Å) [TiO₆ octahedron, uneven bonds, angles 65 to 108°]", "P1, P2 and P3": "4 O at 1.51 to 1.57 Å", "O1": "1 P at 1.56 Å and 2 Ti at 2.14 Å", "O2, O4, O5, O7, O8, O9 and O10": "1 P at 1.51 to 1.57 Å and 1 Ti at 1.82 to 1.97 Å (P–O–Ti 108 to 167°)", "O3": "1 P at 1.57 Å and 2 Ti at 1.90 and 2.41 Å", "O6": "3 Ti (1 at 1.77 and 2 at 2.09 Å)"}, "shortest_distances_of_other_pairs_Å": {"Ti–Ti": 3.17}, "lowest_mixture_of_other_formulas": [{"formula": "Ti2O(PO4)2", "space_group": "C2/m", "share_of_atoms": 0.684, "formation_energy_eV_per_atom": -2.893, "structure_is_by_analogy": true}, {"formula": "TiPO4", "space_group": "Cmcm", "share_of_atoms": 0.316, "formation_energy_eV_per_atom": -2.883, "structure_is_from": "the Materials Project"}], "energy_above_that_mixture_meV_per_atom": 33}, "structure": {"cell": {"a": 7.674, "b": 6.349, "c": 10.287, "beta": 97.98}, "sites": [["Ti", "2a", 0, 0, 0], ["Ti", "2e", 0.2103, 0.25, 0.5568], ["Ti", "2e", 0.6464, 0.25, 0.8139], ["P", "2e", 0.2635, 0.25, 0.2311], ["P", "2e", 0.3002, 0.25, 0.8749], ["P", "2e", 0.7837, 0.25, 0.5196], ["O", "2e", 0.0909, 0.25, 0.1315], ["O", "2e", 0.2142, 0.25, 0.3731], ["O", "2e", 0.3379, 0.25, 0.7285], ["O", "2e", 0.4913, 0.25, 0.9448], ["O", "2e", 0.6655, 0.25, 0.6248], ["O", "2e", 0.8628, 0.25, 0.9009], ["O", "2e", 0.9818, 0.25, 0.5847], ["O", "4f", 0.1992, 0.0534, 0.903], ["O", "4f", 0.2451, 0.5518, 0.5643], ["O", "4f", 0.3682, 0.0541, 0.2087]], "relaxed_in": "r²SCAN+U (U = 1.4 eV on Ti)", "before_relaxation": {"source": "a calculated one from the Materials Project", "space_group": "P2_1/m", "cell": {"a": 7.681, "b": 6.378, "c": 10.467, "beta": 98.48}, "sites": [["Ti", "2a", 0, 0, 0], ["Ti", "2e", 0.2092, 0.25, 0.5585], ["Ti", "2e", 0.6465, 0.25, 0.8104], ["P", "2e", 0.256, 0.25, 0.2348], ["P", "2e", 0.304, 0.25, 0.8795], ["P", "2e", 0.7794, 0.25, 0.5195], ["O", "2e", 0.0829, 0.25, 0.131], ["O", "2e", 0.2045, 0.25, 0.3729], ["O", "2e", 0.3324, 0.25, 0.7342], ["O", "2e", 0.4988, 0.25, 0.946], ["O", "2e", 0.6581, 0.25, 0.6224], ["O", "2e", 0.8685, 0.25, 0.9016], ["O", "2e", 0.9784, 0.25, 0.5865], ["O", "4f", 0.2035, 0.0529, 0.9121], ["O", "4f", 0.2506, 0.5516, 0.5645], ["O", "4f", 0.3616, 0.0538, 0.2116]]}}, "notes_on_the_results": {"notes": ["Through its 6 O, Ti1 shares edges with 2 Ti, and corners with 2 Ti (Ti–O–Ti 128°) and 4 P. Through its 5 O, Ti2 shares corners with 1 Ti (Ti–O–Ti 134°) and 5 P. Through its 6 O, Ti3 shares an edge with 1 P, and corners with 3 Ti (Ti–O–Ti 128 to 134°) and 3 P. Through its 4 O, P1 shares corners with 5 Ti. Through its 4 O, P2 shares an edge with 1 Ti, and corners with 3 Ti. Through its 4 O, P3 shares corners with 4 Ti.", "Occupations of the d shells' natural orbitals, out of 1 for each spin, with U = 1.4 eV on Ti: Ti1, majority 0.96, 0.24, 0.17, 0.11, 0.10 and minority 0.22, 0.17, 0.10, 0.09, 0.05; Ti2, 0.27, 0.24, 0.18 × 2, 0.16 in both spins; Ti3, 0.28, 0.26, 0.20, 0.16 × 2 in both spins.", "The electrons with a U may settle in several states, and this is the lowest that a search found in this cell.", "The band gap is indirect, from the zone-boundary point k = (0, 0.5, 0.5) to a point near k = (0.42, 0.4, 0). The least direct gap lies at a point near k = (0.26, 0.43, 0.09). Here k is in the reciprocal axes of the conventional cell."]}, "run_times": {"relaxation_and_ground_state": ["The learned potential PET-MAD, first guess at the structure, which DFT may not use (38 atoms): 26 s on 4 vCPUs (AMD EPYC).", "r²SCAN+U single point, 22 runs (spin-polarised): from 10 s (38 atoms, 12 k-points, light settings) to 47 s (38 atoms, 96 k-points) on 16 vCPUs (AMD EPYC), summing to 9.2 min.", "r²SCAN+U single point (38 atoms, 24 k-points, light settings): 19 s on 4 vCPUs (AMD EPYC).", "r²SCAN+U search for the lowest filling of the orbitals (38 atoms, 8 k-points, spin-polarised, light settings): 7.9 min on 4 vCPUs (AMD EPYC).", "r²SCAN+U search for the lowest filling of the orbitals (38 atoms, 8 k-points, spin-polarised, light settings): 18 s on 16 vCPUs (AMD EPYC).", "r²SCAN+U relaxation, 2 runs (38 atoms, spin-polarised): 34 s (18 k-points, 7 steps) and 86 s (80 k-points, 9 steps) on 16 vCPUs (AMD EPYC).", "r²SCAN+U single point with band energies, 3 runs (38 atoms, 72 k-points, spin-polarised): from 39 s (bands at 15 k-points) to 1.8 min (bands at 107 k-points) on 16 vCPUs (AMD EPYC), summing to 3.8 min.", "Together these used 4.7 vCPU-hours."]}}